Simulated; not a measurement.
{"formula": "ErO(OH)", "space_group": "P2_1/m", "property": "band gap under pressure", "method": {"name": "r²SCAN, from cells of slightly less and more volume with the shape and atoms relaxed, at 0 K", "program": "our DFT code", "known_error": "In our tests of r²SCAN on nine mostly stiff crystals without moments, the gap's dE/d ln V was on average 1.0 eV from the measured one and its dE/dP 7 meV per GPa, though a soft crystal's error per GPa can be many times that; none of those tests used our PAW files with 4f in the core."}, "notes": ["With 4f held in the core, the band edges are those of the other electrons, and the real crystal may have a 4f level between them.", "The remaining notes are on the crystal's structure and ground state.", "Er is calculated as trivalent, with its 4f electrons held in the core, so their moment and levels are left out. Its PAW file is pslibrary's, regenerated with an added f projector that was set by agreement with VASP.", "The gap in r²SCAN is usually too narrow, but the 4f levels that are left out, above all Pr's and Tb's, can really lie inside a wide gap, and make the real one narrower still."], "structure": {"cell": {"a": 4.26, "b": 3.579, "c": 5.88, "beta": 109.17}, "sites": [["Er", "2e", 0.1671, 0.25, 0.3112], ["O", "2e", 0.7332, 0.25, 0.4478], ["O", "2e", 0.7504, 0.25, 0.9378], ["H", "2e", 0.5176, 0.25, 0.9195]], "relaxed_in": "r²SCAN", "starting_structure": "a calculated one from the Materials Project"}, "values": {"gap_slope_with_pressure_meV_per_GPa": 27.6, "gap_slope_with_log_volume_eV": -3.48, "least_direct_gap_slope_with_log_volume_eV": -3.52, "hydrostatic_bulk_modulus_GPa": 126}, "ground_state": {"method": "r²SCAN", "program": "our DFT code", "energy_above_hull_meV_per_atom": 0, "band_gap_eV": 4.71, "magnetic_order_without_4f_moments": "none"}, "notes_on_the_results": {"notes": ["With 2% less and more volume (steps of 0.02 in ln V), and the shape and atoms relaxed, the pressure changes by +2.63 and −2.42 GPa, which is a bulk modulus of 126 GPa. Each 1% of volume changes a by 0.30%, b by 0.39% and c by 0.32%, and the angles too.", "The r²SCAN gap changes by +70 meV when squeezed and by −69 meV when stretched, so dE/d ln V is −3.48 eV and dE/dP is 27.6 meV per GPa.", "The least direct gap changes by +71 meV when squeezed and by −70 meV when stretched, so its dE/d ln V is −3.52 eV and its dE/dP is 27.9 meV per GPa."]}, "run_times": {"this_property": ["Our DFT code, r²SCAN relaxation in a fixed cell, 7 runs (8 atoms, 486 k-points): from 8 s (3 steps) to 15 s (6 steps) on 16 vCPUs (AMD EPYC), summing to 80 s.", "Our DFT code, r²SCAN single point with band energies, 3 runs (8 atoms): from 8 s (120 k-points, bands at 107 k-points) to 9 s (96 k-points, bands at 101 k-points) on 4 vCPUs (AMD EPYC), summing to 25 s.", "Together these used 23 vCPU-minutes."]}}